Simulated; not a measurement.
{"formula": "V2CoB2", "space_group": "P4/mbm", "property": "relaxed structure and formation energy", "method": {"name": "r²SCAN", "program": "dft", "known_error": "On magnetic metals in our tests, it missed measured formation enthalpies by 0.08 eV per atom and volumes by 2% on average. Its competing phases and elements may have used any of our builds. Put on one zero, their energies agreed within 0.13 meV per atom in nine of ten, but about one magnetic run in fifty ended in another state."}, "notes": ["A learned potential took the relaxation's first steps, and DFT finished it. No distortion of lower symmetry was looked for, except any that an order of spins or orbitals brings, so the crystal may be unstable against one.", "The hull is built from a list of measured and predicted phases of these elements, in the same method. Most of those were relaxed by a learned potential and then loosely by DFT, which in a few left the potential's cell as it was.", "In our tests the cohesive energies of 22 transition metals missed by 0.4 eV per atom on average, and a compound carries its elements' errors in proportion.", "The states at the Fermi level are averaged over about 0.1 eV.", "The formation energy is relative to bcc V, ferromagnetic fcc Co (lower in r²SCAN than its usual form) and α-rhombohedral B.", "r²SCAN puts the magnetic metals Cr, Fe and Co too low in energy beside many of their compounds, so one that has been made can seem unstable, most of all where that element is among its competing phases. In our tests, the formation energies of CoSb, Co₂P, Zr₂Co, HfCo₂, FeGe, FeSi and Cr₃Si lay about 0.1 to 0.2 eV per atom above measured ones, but those of Pt's alloys with Cr or Fe (CrPt₃, FePt, FePt₃ and Fe₃Pt) lay about as far below.", "r²SCAN can give a metal moments that are too large, or that the real one lacks, and can choose the wrong order."], "values": {"formation_energy_eV_per_atom": -0.692, "energy_above_hull_meV_per_atom": 42, "cohesive_energy_eV_per_atom": 5.98, "band_gap_eV": 0.0, "states_at_fermi_level_per_eV_per_atom": 0.36, "unenhanced_sommerfeld_coefficient_mJ_per_K2_per_mol_of_atoms": 0.85, "density_g_per_cm3": 6.51, "volume_Å3_per_atom": 9.3, "magnetic_order": "ferromagnetic", "kind_of_order_is_decided_in_this_method": true, "net_moment_μB_per_formula_unit": 2.4, "dimensions_of_bonding": 3, "is_polar": false, "nearest_neighbours_Å": {"B–B": 1.76, "Co–B": 2.23, "V–B": 2.24}, "neighbours": {"V": "6 B at 2.24 Å, 4 Co at 2.54 Å and 7 V (1 at 2.78, 4 at 2.87 and 2 at 3.05 Å)", "Co": "4 B at 2.23 Å and 8 V at 2.54 Å", "B": "1 B at 1.76 Å, 2 Co at 2.23 Å and 6 V at 2.24 Å"}, "shortest_distances_of_other_pairs_Å": {"Co–Co": 3.05}, "lowest_mixture_of_other_formulas": [{"formula": "VB", "space_group": "Cmcm", "share_of_atoms": 0.8, "formation_energy_eV_per_atom": -0.917, "structure_is_from": "the Materials Project"}, {"formula": "Co", "share_of_atoms": 0.2}], "energy_above_that_mixture_meV_per_atom": 42}, "structure": {"cell": {"a": 5.524, "c": 3.048}, "sites": [["V", "4g", 0.1779, 0.6779, 0], ["Co", "2b", 0, 0, 0.5], ["B", "4h", 0.3872, 0.8872, 0.5]], "relaxed_in": "r²SCAN", "before_relaxation": {"source": "a calculated one from the Alexandria database", "space_group": "P4/mbm", "cell": {"a": 5.483, "c": 3.117}, "sites": [["V", "4g", 0.1769, 0.6769, 0], ["Co", "2b", 0, 0, 0.5], ["B", "4h", 0.3853, 0.8853, 0.5]]}}, "notes_on_the_results": {"notes": ["Another structure of this formula, one from Alexandria in space group Immm, lies 51 meV per atom above the crystal."]}, "run_times": {"relaxation_and_ground_state": ["The learned potential PET-OMat, first guess at the structure, which DFT may not use (10 atoms): 9 s on 4 vCPUs (AMD EPYC).", "r²SCAN single point, 9 runs (10 atoms): from 7 s (450 k-points, light settings) to 25 s (980 k-points, spin-polarised) on 4 vCPUs (AMD EPYC), summing to 2.0 min.", "r²SCAN single point, 10 runs (spin-polarised): from 10 s (20 atoms, 250 k-points, light settings) to 24 s (20 atoms, 500 k-points) on 16 vCPUs (AMD EPYC), summing to 2.7 min.", "r²SCAN relaxation, 4 runs (spin-polarised): from 12 s (10 atoms, 400 k-points, 6 steps) to 41 s (20 atoms, 500 k-points, 5 steps) on 16 vCPUs (AMD EPYC), summing to 82 s.", "r²SCAN single point with band energies (10 atoms, 980 k-points, bands at 230 k-points, spin-polarised): 18 s on 16 vCPUs (AMD EPYC).", "Together these used 78 vCPU-minutes."]}}